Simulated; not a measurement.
{"formula": "ZnAlSbTe", "space_group": "R3m", "property": "phonon spectrum", "method": {"name": "harmonic phonons by finite displacements in r²SCAN+rVV10", "program": "The DFT code for the forces and phonopy 4.13 for the interpolation, with our own scripts for the force constants and sums", "known_error": "In our tests of r²SCAN on insulators without moments, the highest optical frequency at Γ, without any longitudinal shift, was typically 1.3% from the measured one (91 crystals) and the entropy at 298 K 1.2% (62), with nine in ten within about 6 and 4%, but one soft polar mode was 30% too low."}, "notes": ["The force constants are from frozen waves at 8 distinct wavevectors, on a superlattice that is at least 17 Å across.", "The LO–TO splitting is from Born charges and ε∞ found by perturbation theory with r²SCAN.", "The optical frequencies at Γ are without the shift of the longitudinal modes.", "The sums over the modes are given whether or not the crystal survives to each temperature, and leave out anharmonicity and thermal expansion.", "An instability between the calculated wavevectors could be missed, as could a weak one to a uniform strain.", "The Debye temperature is that of a Debye spectrum with the same mean frequency, and can lie far from the usual one, which rests on the sound waves.", "The dispersion's lines are in the reciprocal axes of the conventional cell, and run from Γ up to the wave that doubles the primitive cell. A point with * is interpolated, which is least sure for the lowest branches, and can make a real mode imaginary. At ζ = 0 the longitudinal modes have their shift for that direction.", "Wavevectors q are in the reciprocal axes of the conventional cell.", "The values leave out spin–orbit coupling.", "The remaining notes are on the crystal's structure and ground state.", "The gap in r²SCAN+rVV10 is typically 20 to 30% too narrow, by our tests.", "With spin–orbit coupling a gap in r²SCAN+rVV10 is usually too narrow, so it needn't be nearer the real one than the gap without."], "structure": {"cell": {"a": 4.33, "c": 21.197}, "sites": [["Zn", "3a", 0, 0, 0], ["Al", "3a", 0, 0, 0.4969], ["Sb", "3a", 0, 0, 0.1229], ["Te", "3a", 0, 0, 0.6225]], "relaxed_in": "r²SCAN+rVV10", "starting_structure": "a calculated one from the Alexandria database"}, "values": {"has_imaginary_modes": false, "highest_frequency_cm-1": 342, "optical_frequencies_at_gamma_cm-1": [47, 47, 143, 165, 165, 197, 312, 324, 324], "highest_longitudinal_frequency_at_gamma_cm-1": 337, "frequencies_at_zone_boundary_cm-1": {"q = (0, 0, 3/2)": [37, 37, 42, 42, 96, 103, 164, 164, 209, 322, 322, 327], "q = (0, 1/2, 1)": [45, 47, 62, 63, 138, 155, 164, 168, 195, 298, 312, 342], "q = (1/2, 0, 1/2)": [54, 65, 75, 88, 125, 139, 162, 163, 197, 292, 309, 332]}, "dispersion_cm-1": {"(ζ, 0, 0)": {"ζ = 0": [0, 0, 0, 47, 47, 143, 165, 176, 197, 312, 324, 337], "ζ = 3/8*": [48, 60, 66, 85, 118, 142, 162, 169, 195, 292, 311, 334], "ζ = 3/4": [50, 53, 61, 81, 101, 123, 162, 171, 200, 294, 312, 337], "ζ = 9/8*": [32, 48, 51, 62, 78, 120, 164, 169, 204, 315, 320, 329], "ζ = 3/2": [45, 47, 62, 63, 138, 155, 164, 168, 195, 298, 312, 342]}, "(ζ, ζ, 0)": {"ζ = 0": [0, 0, 0, 47, 47, 143, 165, 176, 197, 312, 324, 337], "ζ = 1/6*": [41, 60, 76, 80, 98, 133, 164, 173, 194, 293, 317, 328], "ζ = 1/4": [55, 72, 85, 92, 118, 137, 160, 168, 195, 292, 314, 316], "ζ = 1/3*": [61, 69, 78, 98, 127, 140, 159, 168, 194, 293, 309, 315], "ζ = 1/2": [45, 47, 62, 63, 138, 155, 164, 168, 195, 298, 312, 342]}, "(0, 0, ζ)": {"ζ = 0": [0, 0, 0, 47, 47, 145, 165, 165, 205, 324, 324, 328], "ζ = 3/8*": [12, 12, 28, 47, 47, 142, 165, 165, 206, 324, 324, 328], "ζ = 3/4*": [23, 23, 46, 46, 54, 132, 164, 164, 207, 323, 323, 327], "ζ = 9/8*": [32, 32, 44, 44, 78, 118, 164, 164, 209, 322, 322, 327], "ζ = 3/2": [37, 37, 42, 42, 96, 103, 164, 164, 209, 322, 322, 327]}}, "density_of_states": {"bin_width_cm-1": 20, "percent_of_modes": [0, 2, 12, 15, 6, 3, 9, 3, 16, 7, 1, 0, 0, 0, 7, 10, 8, 0]}, "mean_frequency_cm-1": 164, "mean_frequency_by_element_cm-1": {"Zn": 136, "Al": 283, "Sb": 124, "Te": 113}, "debye_temperature_of_the_mean_frequency_K": 315, "widest_gap_cm-1": 80, "branch_groups": [{"branches": 8, "range_cm-1": [0, 177], "kinetic_energy_percent": {"Te": 36, "Sb": 30, "Zn": 30}}, {"branches": 1, "range_cm-1": [194, 209], "kinetic_energy_percent": {"Zn": 62, "Sb": 31}}, {"branches": 3, "range_cm-1": [289, 342], "kinetic_energy_percent": {"Al": 87}}], "zero_point_energy_meV_per_atom": 30.5, "vibrational_free_energy_meV_per_atom": {"50 K": 30, "100 K": 24, "200 K": 2, "298 K": -31, "600 K": -175, "1000 K": -424}, "vibrational_entropy_J_per_K_mol_atoms": {"50 K": 5.6, "100 K": 14.3, "200 K": 27.6, "298 K": 36.6, "600 K": 53.4, "1000 K": 66.0}, "isochoric_heat_capacity_J_per_K_mol_atoms": {"50 K": 9.1, "100 K": 16.1, "200 K": 21.7, "298 K": 23.3, "600 K": 24.5, "1000 K": 24.8}, "isochoric_specific_heat_at_298_K_J_per_g_K": 0.273, "mean_on_site_force_constant_N_per_m": {"Zn": 84, "Al": 138, "Sb": 153, "Te": 120}, "rms_displacement_along_one_axis_at_298_K_Å": {"Zn": 0.123, "Al": 0.107, "Sb": 0.101, "Te": 0.103}, "rms_displacement_along_one_axis_at_0_K_Å": {"Zn": 0.05, "Al": 0.054, "Sb": 0.039, "Te": 0.039}, "rms_displacement_by_axis_at_298_K_Å": {"Zn": {"c": 0.116, "perpendicular to c": 0.126}, "Al": {"c": 0.109, "perpendicular to c": 0.106}, "Sb": {"c": 0.103, "perpendicular to c": 0.099}, "Te": {"c": 0.099, "perpendicular to c": 0.105}}}, "ground_state": {"method": "r²SCAN+rVV10", "program": "dft", "energy_above_hull_meV_per_atom": 9, "magnetic_order": "none"}, "notes_on_the_results": {"notes": ["The zone's boundary is listed only where a wave doubles the cell. The softest mode there has 63% of its kinetic energy on Te and 37% on Zn, and moves the atoms mostly perpendicular to c."]}, "run_times": {"this_property": ["r²SCAN+rVV10 single point, 45 runs: from 8 s (4 atoms, 256 k-points) to 74 s (16 atoms, 64 k-points) on 4 vCPUs, summing to 26 min.", "r²SCAN+rVV10 single point, 12 runs: from 6 s (8 atoms, 128 k-points) to 1.8 min (16 atoms, 64 k-points) on 16 vCPUs, summing to 4.0 min.", "r²SCAN DFPT permittivity and Born charges with their ground state (4 atoms, 196 k-points, further k-points of its own for the field's response): 53 s on 4 vCPUs (AMD EPYC 9R45).", "phonopy, phonon spectrum and thermal properties from given force constants (4 atoms): 2 s on 4 vCPUs (Intel Xeon).", "phonopy, phonon density of states from given force constants (4 atoms): 2 s on 4 vCPUs (Intel Xeon).", "phonopy, phonon dispersion from given force constants (4 atoms): 1 s on 4 vCPUs (Intel Xeon).", "Together these used 2.9 vCPU-hours."]}}